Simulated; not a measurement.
{"formula": "HfIrPtZn", "space_group": "I-4m2", "property": "plasma frequency and Fermi velocity", "method": {"name": "r²SCAN", "program": "The DFT code and BoltzTraP2 26.3.1", "known_error": "In our tests on 28 metals, its plasma frequencies missed the measured ones by 13% in the median and were mostly too high, most of all in the magnets Fe and FeSn, at 1.7 and 2.6 times the measured."}, "notes": ["BoltzTraP2 interpolated the bands from 301 irreducible k-points. The sums over the Fermi surface are at 300 K, without spin–orbit coupling. The plasma frequency is Drude's, unscreened. All electrons are taken to have one mean free path λ, which isn't calculated. Correlations that make electrons heavier are left out."], "values": {"plasma_frequency_eV": 5.75, "rms_fermi_velocity_1e5_m_per_s": 8.68, "resistivity_times_mean_free_path_1e-16_ohm_m2": 13.1, "lowest_plasma_frequency_eV": 3.48, "highest_plasma_frequency_eV": 8.66, "resistivity_times_mean_free_path_along_best_axis_1e-16_ohm_m2": 5.93, "resistivity_times_mean_free_path_along_worst_axis_1e-16_ohm_m2": 33.1}, "structure": {"cell": {"a": 4.139, "c": 7.317}, "sites": [["Hf", "2a", 0, 0, 0], ["Ir", "2c", 0, 0.5, 0.25], ["Pt", "2d", 0, 0.5, 0.75], ["Zn", "2b", 0, 0, 0.5]], "relaxed_in": "r²SCAN", "starting_structure": "a calculated one from the Alexandria database"}, "ground_state": {"method": "r²SCAN", "program": "dft", "energy_above_hull_meV_per_atom": 0, "magnetic_order": "none"}, "notes_on_the_results": {"notes": ["The plasma frequency is 3.48 eV in the ab plane and 8.66 along c, with a root mean square of 5.75. On their own k-mesh, these sums have 0.26 states per eV and atom at the Fermi level.", "The resistivity times λ is 33.1 × 10⁻¹⁶ Ω m² in the ab plane and 5.93 along c, with a harmonic mean of 13.1."]}, "run_times": {"this_property": ["r²SCAN single point with band energies, 3 runs (4 atoms, 800 k-points): from 12 s (bands at 114 k-points) to 22 s (bands at 320 k-points) on 4 vCPUs (AMD EPYC), summing to 52 s.", "BoltzTraP2, band interpolation and Boltzmann transport, 2 runs (4 atoms, 4 bands): 6 s (301 irreducible k-points) and 7 s (114 irreducible k-points) on 4 vCPUs (AMD EPYC).", "Together these used 4.3 vCPU-minutes."]}}